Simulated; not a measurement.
{"material": "Li(110) on N-ended Ta₂N(0001) (ε-Fe₂N structure)", "family": "metal films on conducting carbides and nitrides", "design": {"metal": "Li(110)", "substrate": "Ta2N(0001):N"}, "interface": "Li(110) on N-ended Ta₂N(0001) (ε-Fe₂N structure)", "metal_structure": "bcc", "model": "A clean film on a clean face, at 0 K. It is strained to a common cell with at least six of its atoms to a layer, and never to a smaller one or a multiple of that, even where the two lattices match, so it usually meets the face at many different sites. The work of adhesion is the work to part them, or twice the metal's surface energy if that is less. The contact angle follows from it by the Young–Dupré equation.", "method": "r²SCAN+rVV10 with PAW at 450 eV, in the DFT code. The learned potential PET-MAD searched for the face's reconstruction and the film's placing, and DFT relaxed the lowest that it found, with the ceramic's lower half held and the film's outer layers rigid. There is no dipole correction. Each material's crystal and surface energy, and an insulator's band edges, were calculated once beforehand, and aren't among this design's timed runs.", "check_against_measurements": {"summary": "The work of adhesion was compared with published wetting, mostly read at second hand (Samsonov 1980, Xiao 1996, Nicholas 1998, Frage 2002, and others). Nearly all is of liquid drops, whose works were divided by 0.78, the median ratio of the liquids' measured tensions to the calculated surface energies. Only six pairs on these crystals were scored, too few for a verdict. Changes between Ag, Cu, Co and Ni on TiN were 0.89 J/m² off, against 1.68 for predicting none. The one change of substrate was 2.7 J/m² off, against a single doubtful angle for Co on ZrN, so the least change is supported only for a change of metal. On TiN and TiC, Ag, Cu, Co and Sn came out 0.5 to 1.2 J/m² too high. Pairs that reacted in the laboratory or were disputed were left out, though some are allowed here, such as Co on TiC. The angle was not scored, and the height is unchecked. Those six are all on the rock salt structure. Two that were found later, Cu on Mo₂C and Ag on Ti₂SnC, were missed by 0.1 and 0.2 J/m². The second was calculated to wet fully, so its value is just twice silver's surface energy. The other structures are unchecked, as are films of Sb, Bi and compounds.", "properties": {"work of adhesion": {"bar": "missed, with an error in a change of 1.30 J/m² where at most 0.45 was allowed, on 4 independent changes where 8 were needed", "least_change_taken_as_resolved": "1.5 J/m²"}}}, "warnings": ["This face's ending names its highest atoms, or an ionic crystal's highest cation, which needn't make up its whole outer plane."], "caution": "Some of these results are doubtful; see the notes after them.", "work_of_adhesion_J_per_m2": 1.1, "work_to_part_J_per_m2": 2.58, "work_to_part_before_sides_relax_J_per_m2": 3.35, "work_to_part_by_PET_MAD_J_per_m2": 2.76, "given_back_as_sides_relax_J_per_m2": {"film": 0.25, "ceramic": 0.52}, "contact_angle_degrees": 0, "metal_surface_energy_J_per_m2": 0.55, "ceramic_surface_energy_mean_of_both_faces_J_per_m2": 3.24, "first_layer_above_highest_ceramic_atom_angstrom": 1.17, "first_layer_to_nearest_ceramic_atom": {"Li–Ta": {"least_angstrom": 2.75, "mean_angstrom": 2.79, "film_atoms": 11, "film_atoms_near_the_least": 11, "near_means_within_angstrom": 0.35}, "Li–N": {"least_angstrom": 2.03, "mean_angstrom": 2.04, "film_atoms": 11, "film_atoms_near_the_least": 11, "near_means_within_angstrom": 0.35}}, "in_the_top_angstrom_of_a_cell_of_the_bare_face": "2 N and 3 Ta", "area_angstrom2": 96.5, "film_principal_strains": [0.0472, -0.018], "angle_as_laid_between_film_shortest_in_plane_bond_and_face_shortest_repeat_degrees": 7.6, "k_mesh": [3, 3, 1], "crystals": ["Ta₂N is indexed in P-31m, with a = 5.279 Å, c = 4.921 Å, as DFT relaxed it. It started from the Materials Project's entry mp-1079438, which PET-MAD relaxed first."], "structure_relaxed_by_PET_MAD": {"cell_angstrom": [[-0.0, 9.143, 0.0], [-10.558, 0.0, 0.0], [0.0, 0.0, 28.308]], "elements": ["Ta", "Ta", "Ta", "Ta", "Ta", "Ta", "Ta", "Ta", "Ta", "Ta", "Ta", "Ta", "N", "N", "N", "N", "Ta", "Ta", "Ta", "Ta", "Ta", "Ta", "Ta", "Ta", "Ta", "Ta", "Ta", "Ta", "N", "N", "N", "N", "N", "N", "N", "N", "Ta", "Ta", "Ta", "Ta", "Ta", "Ta", "Ta", "Ta", "Ta", "Ta", "Ta", "Ta", "N", "N", "N", "N", "Ta", "Ta", "Ta", "Ta", "Ta", "Ta", "Ta", "Ta", "Ta", "Ta", "Ta", "Ta", "N", "N", "N", "N", "N", "N", "N", "N", "Li", "Li", "Li", "Li", "Li", "Li", "Li", "Li", "Li", "Li", "Li", "Li", "Li", "Li", "Li", "Li", "Li", "Li", "Li", "Li", "Li", "Li", "Li", "Li", "Li", "Li", "Li", "Li", "Li", "Li", "Li", "Li", "Li", "Li", "Li", "Li", "Li", "Li", "Li", "Li", "Li", "Li", "Li", "Li"], "positions_angstrom": [[-3.557, 2.978, 5.5], [-6.196, 7.549, 5.5], [-8.836, 2.978, 5.5], [-0.917, 7.549, 5.5], [-0.918, 1.595, 5.501], [-3.558, 6.167, 5.501], [-6.198, 1.595, 5.501], [-8.837, 6.167, 5.501], [-3.436, 9.143, 5.504], [-6.075, 4.571, 5.504], [-8.715, 9.143, 5.504], [-0.796, 4.571, 5.504], [-10.557, 0.0, 6.625], [-2.639, 4.572, 6.625], [-5.278, 0.0, 6.625], [-7.918, 4.572, 6.625], [-4.405, 1.514, 7.87], [-7.045, 6.085, 7.87], [-9.684, 1.514, 7.87], [-1.766, 6.085, 7.87], [-1.766, 3.058, 7.87], [-4.405, 7.63, 7.87], [-7.045, 3.058, 7.87], [-9.684, 7.63, 7.87], [-1.748, 0.0, 7.868], [-4.387, 4.572, 7.868], [-7.027, 0.0, 7.868], [-9.666, 4.572, 7.868], [-2.64, 1.524, 9.115], [-5.279, 6.096, 9.115], [-7.918, 1.524, 9.115], [-0.0, 6.096, 9.115], [-5.279, 3.048, 9.115], [-7.918, 7.62, 9.115], [-0.0, 3.048, 9.115], [-2.64, 7.62, 9.115], [-3.524, 3.04, 10.372], [-6.162, 7.612, 10.374], [-8.802, 3.039, 10.378], [-0.884, 7.616, 10.379], [-0.884, 1.526, 10.381], [-3.523, 6.101, 10.373], [-6.162, 1.527, 10.376], [-8.802, 6.101, 10.378], [-3.513, -0.001, 10.375], [-6.15, 4.57, 10.38], [-8.794, -0.0, 10.381], [-0.87, 4.571, 10.365], [-10.569, -0.0, 11.569], [-2.64, 4.573, 11.545], [-5.283, -0.003, 11.556], [-7.913, 4.568, 11.558], [-4.381, 1.537, 12.776], [-7.021, 6.107, 12.787], [-9.667, 1.538, 12.791], [-1.734, 6.106, 12.76], [-1.738, 3.04, 12.758], [-4.378, 7.597, 12.778], [-7.024, 3.019, 12.787], [-9.663, 7.597, 12.779], [-1.809, 0.003, 12.809], [-4.424, 4.568, 12.778], [-7.068, -0.007, 12.783], [-9.697, 4.569, 12.78], [-2.631, 1.554, 13.835], [-5.267, 6.091, 13.901], [-7.921, 1.516, 13.901], [-10.558, 6.096, 13.884], [-5.273, 3.028, 13.901], [-7.919, 7.607, 13.893], [-10.56, 3.05, 13.889], [-2.627, 7.587, 13.837], [-8.641, 9.126, 15.09], [-11.561, 10.823, 15.047], [-6.238, 10.752, 15.057], [-8.88, 12.065, 15.068], [-8.886, 15.351, 15.065], [-11.532, 7.527, 15.043], [-3.614, 11.988, 15.049], [-5.977, 13.69, 15.073], [-6.241, 7.441, 15.054], [-0.768, 13.727, 15.043], [-3.581, 6.276, 15.057], [-9.376, 7.473, 17.932], [-11.192, 9.883, 17.907], [-6.521, 8.395, 17.929], [-8.371, 10.798, 17.94], [-10.258, 13.244, 17.952], [-1.684, 6.536, 17.954], [-3.613, 9.148, 17.477], [-5.506, 11.711, 17.963], [-7.513, 14.127, 17.821], [-2.568, 12.546, 17.882], [-4.654, 14.939, 17.95], [-8.962, 9.141, 20.351], [-10.882, 11.634, 20.351], [-6.083, 9.972, 20.351], [-8.002, 12.466, 20.351], [-9.922, 14.959, 20.351], [-11.842, 8.31, 20.351], [-3.203, 10.803, 20.351], [-5.123, 13.297, 20.351], [-7.042, 6.647, 20.351], [-2.244, 14.128, 20.351], [-4.163, 7.478, 20.351], [-9.442, 7.478, 22.808], [-11.362, 9.972, 22.808], [-6.563, 8.31, 22.808], [-8.482, 10.803, 22.808], [-10.402, 13.297, 22.808], [-1.764, 6.647, 22.808], [-3.683, 9.141, 22.808], [-5.603, 11.634, 22.808], [-7.522, 14.128, 22.808], [-2.723, 12.466, 22.808], [-4.643, 14.959, 22.808]]}, "structure_relaxed_by_DFT": {"cell_angstrom": [[-0.0, 9.143, 0.0], [-10.558, 0.0, 0.0], [0.0, 0.0, 28.308]], "elements": ["Ta", "Ta", "Ta", "Ta", "Ta", "Ta", "Ta", "Ta", "Ta", "Ta", "Ta", "Ta", "N", "N", "N", "N", "Ta", "Ta", "Ta", "Ta", "Ta", "Ta", "Ta", "Ta", "Ta", "Ta", "Ta", "Ta", "N", "N", "N", "N", "N", "N", "N", "N", "Ta", "Ta", "Ta", "Ta", "Ta", "Ta", "Ta", "Ta", "Ta", "Ta", "Ta", "Ta", "N", "N", "N", "N", "Ta", "Ta", "Ta", "Ta", "Ta", "Ta", "Ta", "Ta", "Ta", "Ta", "Ta", "Ta", "N", "N", "N", "N", "N", "N", "N", "N", "Li", "Li", "Li", "Li", "Li", "Li", "Li", "Li", "Li", "Li", "Li", "Li", "Li", "Li", "Li", "Li", "Li", "Li", "Li", "Li", "Li", "Li", "Li", "Li", "Li", "Li", "Li", "Li", "Li", "Li", "Li", "Li", "Li", "Li", "Li", "Li", "Li", "Li", "Li", "Li", "Li", "Li", "Li", "Li"], "positions_angstrom": [[-3.557, 2.978, 5.5], [-6.196, 7.549, 5.5], [-8.836, 2.978, 5.5], [-0.917, 7.549, 5.5], [-0.918, 1.595, 5.501], [-3.558, 6.167, 5.501], [-6.198, 1.595, 5.501], [-8.837, 6.167, 5.501], [-3.436, 9.143, 5.504], [-6.075, 4.571, 5.504], [-8.715, 9.143, 5.504], [-0.796, 4.571, 5.504], [-10.557, 0.0, 6.625], [-2.639, 4.572, 6.625], [-5.278, 0.0, 6.625], [-7.918, 4.572, 6.625], [-4.405, 1.514, 7.87], [-7.045, 6.085, 7.87], [-9.684, 1.514, 7.87], [-1.766, 6.085, 7.87], [-1.766, 3.058, 7.87], [-4.405, 7.63, 7.87], [-7.045, 3.058, 7.87], [-9.684, 7.63, 7.87], [-1.748, 0.0, 7.868], [-4.387, 4.572, 7.868], [-7.027, 0.0, 7.868], [-9.666, 4.572, 7.868], [-2.64, 1.524, 9.115], [-5.279, 6.096, 9.115], [-7.918, 1.524, 9.115], [-0.0, 6.096, 9.115], [-5.279, 3.048, 9.115], [-7.918, 7.62, 9.115], [0.0, 3.048, 9.115], [-2.64, 7.62, 9.115], [-3.524, 3.042, 10.366], [-6.162, 7.614, 10.373], [-8.802, 3.04, 10.371], [-0.885, 7.619, 10.375], [-0.885, 1.529, 10.375], [-3.524, 6.104, 10.366], [-6.162, 1.529, 10.372], [-8.802, 6.103, 10.371], [-3.51, 0.0, 10.37], [-6.151, 4.571, 10.369], [-8.79, 0.001, 10.37], [-0.873, 4.573, 10.359], [-10.56, 0.004, 11.555], [-2.638, 4.576, 11.536], [-5.276, 0.0, 11.548], [-7.913, 4.572, 11.547], [-4.371, 1.541, 12.782], [-7.015, 6.118, 12.781], [-9.662, 1.547, 12.789], [-1.728, 6.118, 12.763], [-1.732, 3.04, 12.765], [-4.369, 7.606, 12.789], [-7.019, 3.022, 12.783], [-9.658, 7.602, 12.782], [-1.803, 0.008, 12.806], [-4.42, 4.573, 12.778], [-7.065, -0.002, 12.785], [-9.696, 4.575, 12.782], [-2.628, 1.561, 13.865], [-5.264, 6.097, 13.923], [-7.916, 1.525, 13.925], [-10.553, 6.104, 13.913], [-5.27, 3.039, 13.921], [-7.913, 7.615, 13.921], [-10.555, 3.058, 13.917], [-2.624, 7.597, 13.868], [-8.616, 9.137, 15.118], [-11.562, 10.85, 15.092], [-6.252, 10.792, 15.099], [-8.886, 12.052, 15.107], [-8.89, 15.381, 15.094], [-11.537, 7.518, 15.088], [-3.622, 11.978, 15.093], [-5.945, 13.701, 15.105], [-6.256, 7.427, 15.103], [-0.73, 13.736, 15.088], [-3.589, 6.301, 15.1], [-9.386, 7.469, 17.926], [-11.188, 9.91, 17.902], [-6.509, 8.356, 17.934], [-8.342, 10.794, 17.952], [-10.265, 13.232, 17.953], [-1.686, 6.545, 17.96], [-3.616, 9.134, 17.328], [-5.49, 11.698, 17.968], [-7.497, 14.12, 17.778], [-2.578, 12.543, 17.872], [-4.639, 14.937, 17.954], [-8.96, 9.145, 20.343], [-10.88, 11.639, 20.343], [-6.081, 9.976, 20.343], [-8.0, 12.47, 20.343], [-9.92, 14.964, 20.343], [-11.84, 8.314, 20.343], [-3.201, 10.808, 20.343], [-5.121, 13.301, 20.343], [-7.041, 6.651, 20.343], [-2.242, 14.132, 20.343], [-4.161, 7.483, 20.343], [-9.44, 7.483, 22.8], [-11.36, 9.976, 22.8], [-6.561, 8.314, 22.8], [-8.48, 10.808, 22.8], [-10.4, 13.301, 22.8], [-1.762, 6.651, 22.8], [-3.681, 9.145, 22.8], [-5.601, 11.639, 22.8], [-7.521, 14.132, 22.8], [-2.722, 12.47, 22.8], [-4.641, 14.964, 22.8]]}, "work_of_adhesion_is_capped": "The calculated work to part is larger than the metal's own work of cohesion, so the work of adhesion is the latter. The work to part is the interface's, and a margin of under about 0.1 J/m² doesn't settle which would break first.", "notes_on_the_results": {"warnings": ["The first layer's atoms have moved sideways against one another by 1.1 Å in rms, so that layer has turned or rearranged under the rest of the film, and the results are for that structure. In PET-MAD this placing takes 2.76 J/m² to part, against a median of 2.75 for all 16.", "Relaxed from where they part, the two sides would give 2.70 J/m². The work to part is less, since a side lies lower when it's relaxed as it was first made."]}, "run_times": ["search of a film's placings with PET-MAD (116 atoms): 127 s on 16 vCPUs (Intel Xeon).", "r²SCAN+rVV10 relaxation of a slab, 5 runs (44 to 116 atoms): 40 to 833 s each on 16 vCPUs (AMD EPYC)."]}